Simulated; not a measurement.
{"formula": "Zr2Pt2Au", "space_group": "P4/mbm", "property": "electric field gradients and quadrupole couplings", "method": {"name": "r²SCAN", "program": "dft", "known_error": "These runs use's own PAW data, which differ from the ground state's."}, "notes": ["The gradients are for atoms at rest. Vzz is the tensor's principal value of largest size. A coupling is the size of eQVzz/h, for the isotope's tabulated quadrupole moment Q (Stone, IAEA, INDC(NDS)-0833, 2021).", "Spin–orbit coupling is left out, which can move the gradients at and beside Pt and Au. In our tests it moved some heavy elements' by next to nothing, and Bi's in Bi₂Se₃ by over half.", "We haven't compared a gradient at Pt with measurement, so the known error doesn't cover it."], "caution": "Some of these results are doubtful; see the notes after them.", "structure": {"cell": {"a": 7.493, "c": 3.355}, "sites": [["Zr", "4g", 0.1707, 0.6707, 0], ["Pt", "4h", 0.3695, 0.8695, 0.5], ["Au", "2b", 0, 0, 0.5]], "relaxed_in": "r²SCAN", "starting_structure": "a calculated one from the Alexandria database"}, "values": {"sites": {"Zr": {"Vzz_1e21_V_per_m2": 7.12, "asymmetry": 0.7, "isotope": "91Zr", "quadrupole_coupling_size_MHz": 30.3, "highest_NQR_line_MHz": 8.41}, "Pt": {"Vzz_1e21_V_per_m2": 25.6, "asymmetry": 0.12}, "Au": {"Vzz_1e21_V_per_m2": 23.3, "asymmetry": 0.0, "Vzz_axis": "along c", "isotope": "197Au", "quadrupole_coupling_size_MHz": 308, "highest_NQR_line_MHz": 154}}}, "ground_state": {"method": "r²SCAN", "program": "dft", "energy_above_hull_meV_per_atom": 81, "magnetic_order": "none"}, "notes_on_the_results": {"notes": ["By Löwdin's projections in the DFT code, Au's d orbitals hold 9.64 electrons, and dxy + dx²−y² − (dxz + dyz)/2 − dz² is −0.05, with z along the axis of Vzz. These counts move charge from anions to cations, so they compare only between sites with like neighbours, and to about 0.03 electron. A positive imbalance makes Vzz more positive, but uneven p orbitals, which aren't counted, often outweigh it.", "The gradient at Pt is what is left of large parts that cancel.", "The gradient at Au is less sure than the known error says. Those of linear gold(I) were 11 to 38% too small, and those of square-planar gold(III) up to 1.9 mm/s off, most of all where the measured one is near zero.", "At Zr and Pt, a coarser mesh of k-points may change the gradient by up to a quarter, or by 0.04 × 10²¹ V/m² where it is small."]}, "run_times": {"this_property": ["r²SCAN single point with electric field gradients (10 atoms, 2,106 k-points): 1.8 min on 4 vCPUs (Intel Xeon).", "r²SCAN single point with electric field gradients on a coarser k-mesh as a check (10 atoms, 980 k-points): 69 s on 4 vCPUs (Intel Xeon).", "r²SCAN single point (10 atoms, 450 k-points): 26 s on 4 vCPUs (AMD EPYC).", "Together these used 14 vCPU-minutes."]}}